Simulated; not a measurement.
{"step": "AlH3Cl* + NiCl* → AlH2Cl* + NiHCl*", "face": "NiAl(110)", "about": "Part of a network of reactions for the thermal atomic layer deposition of NiAl on itself. The slab was cut from the crystal at rev-vdW-DF2's lattice (a = 2.881 Å), and is 6.2 Å thick, with its lowest 50% of atoms held and Al and Ni outermost. In rev-vdW-DF2 it had the lowest surface energy of 8 endings of 5 low-index faces that aren't polar, each in its smallest cell, at chemical potentials midway between those of the film's equilibria with its two neighbouring solids. In rev-vdW-DF2's tests of this slab with Cl, CO and an adatom, a finer k-mesh than the energies' moved an energy of adsorption by up to 0.02 eV (1.2%), a wider cell (where the site was the same) by 0.01 eV (1.1%), and more held layers by 0.04 eV (2.9%), where the percentages are of those energies' mean size.", "method": "Plane-wave PAW DFT in our DFT code. rev-vdW-DF2 made the structures and vibrations, from starts that learned potentials proposed, and r²SCAN+rVV10, optB88-vdW and RPBE are single points on those structures. optB88-vdW is close kin to rev-vdW-DF2, so their agreement shows little, and RPBE has no dispersion, so it binds large fragments too weakly. A star marks what is adsorbed. Each fragment is alone in its cell on a clean face, where a film that grows is crowded and rough. Energies are electronic, with no zero-point energy unless they say so. The slab is Al32Ni32, with its lowest 32 atoms held, in a cell of 0.94 nm² by 22.5 Å, with a dipole correction. Its k-mesh is 2×2 shifted for structures and 3×3 for energies, which are extrapolated from a Gaussian smearing of 0.2 eV. Each energy had a search for lower electronic states. rev-vdW-DF2's also tested for a magnet, and the other methods have spin only where it found one. Wavenumbers are with the slab held still, so by the reduced mass the stretch of a bond to one of its atoms is too low, by up to about half where that atom is much the lighter. Reactants and products are each at their lowest found, and apart, from runs that aren't among those timed here. Atoms count as bonded within 1.22 times the sum of their covalent radii plus 0.1 Å, and hollows of different stacking aren't told apart.", "search": "The learned potential PET-MAD began 18 scans and 40 guesses with the bonds half made, and refined the lowest, which it also tried at 24 other places. Another learned potential climbed from 32 copies of the lowest tops. DFT tried 1 of the lowest paths, and a lower one may exist. Moves between sites and conformers are taken to be faster than the step. One calculator jumped between all these structures, which is the likely cause of any warning on its trajectory's energy.", "known_errors": ["Against 15 barriers of small molecules on Ru, Rh, Ir and NiAl, derived from measurements (three are those of functionals that match molecular beams, one of them RPBE), the mean absolute error was 0.41 eV (46% of the mean size) in rev-vdW-DF2, 0.50 (55%) in r²SCAN+rVV10, 0.35 (39%) in optB88-vdW and 0.16 (18%) in RPBE. On average rev-vdW-DF2 put the 7 from the gas 0.56 eV (77%) too low, the 5 splittings on the surface 0.29 eV (31%) too low and the 3 recombinations 0.28 eV (22%) too high. In rev-vdW-DF2, 29 differences between them of over 0.2 eV (0.87 on average) were 58% off, and 86% had the right sign. So rev-vdW-DF2 missed our pass mark (0.2 eV and 25%, with differences under 50% off and 85% right in sign). RPBE met it. Trends between faces are barely tested. No measured case had a halogen, a precursor or a large ligand, or was on Mo or a silicide.", "In all 26 whole reactions that were checked against tabulated enthalpies (of metal halides, carbonyls and RuO₄), all four methods put the way from the gaseous precursor to the film too far uphill, by a mean 1.6 to 1.9 eV a molecule (47% to 57% of the mean size). Their spread doesn't show this error, and how it's shared among the steps is unknown.", "A random 162 steps were searched again on PET-MAD alone, about three times as hard and from another seed. In rev-vdW-DF2 its top was over 0.1 eV lower (about 14% of a typical barrier) in 24, and that much higher in 11. Only 10 of the lower ones were converged saddles that lead to the products, and those were at most 0.5 eV lower.", "As a test of the program alone, VASP made r²SCAN+rVV10 single points on the same structures for 1099 steps of smaller fragments without spin. Its barriers differed from our DFT code's by a mean 0.004 eV (0.6% of their mean size), and by at most 0.03."], "outcome": "The top is a saddle that was converged on DFT's forces, with a negative curvature along its mode. DFT relaxations from its two sides gave the structures before and after it. Those could stop at 0.05 eV/Å, so either may be a shelf and no true minimum.", "top_above_the_reactants_eV": {"rev-vdW-DF2": 0.36, "r²SCAN+rVV10": 0.35, "optB88-vdW": 0.38, "RPBE": 0.4, "range": "0.05 eV, 13% of their mean size (0.03 eV without RPBE)"}, "reaction_energy_eV": {"rev-vdW-DF2": -0.23, "r²SCAN+rVV10": -0.26, "optB88-vdW": -0.22, "RPBE": -0.23, "range": "0.04 eV, 17% of their mean size (0.04 eV without RPBE)", "signs": "agree"}, "rates": {"about": "By transition-state theory, at kT/h over the highest in free energy of the top and the two sides, with no tunnelling, diffusion or count of equivalent paths. Where two fragments meet, a constant is per site, and is to be multiplied by both coverages. The adsorbate's atoms vibrate harmonically on a rigid slab, with imaginary modes and those under 50 cm⁻¹ raised to that, which understates the entropy of what is loosely bound.", "°C": [200, 300, 400], "forward": {"rev-vdW-DF2_zero_point_change_to_the_top_eV": -0.06, "rev-vdW-DF2_prefactor_over_the_top_at_300_°C_per_s": "1.0e+13", "log10_rate_constant_per_s": {"rev-vdW-DF2": [9.8, 10.4, 10.8], "r²SCAN+rVV10": [9.8, 10.4, 10.9], "optB88-vdW": [9.6, 10.2, 10.7], "RPBE": [9.4, 10.0, 10.5], "range": [0.4, 0.4, 0.4], "range_without_RPBE": [0.2, 0.2, 0.2]}}, "backward": {"rev-vdW-DF2_zero_point_change_to_the_top_eV": -0.08, "rev-vdW-DF2_prefactor_over_the_top_at_300_°C_per_s": "1.5e+13", "log10_rate_constant_per_s": {"rev-vdW-DF2": [7.7, 8.7, 9.4], "r²SCAN+rVV10": [7.4, 8.4, 9.2], "optB88-vdW": [7.6, 8.7, 9.4], "RPBE": [7.3, 8.4, 9.2], "range": [0.4, 0.3, 0.2], "range_without_RPBE": [0.3, 0.3, 0.2]}}}, "in_rev-vdW-DF2": {"apart": {"AlH3Cl*": "Al to 2 Al and 2 Ni; H to 1 Ni (×2); H to 1 Al", "NiCl*": "Ni to 2 Al and 2 Ni; Cl to 1 Al", "AlH2Cl*": "Al to 2 Al and 2 Ni; H to 1 Ni; H to 1 Al", "NiHCl*": "Ni to 2 Al and 2 Ni; Cl to 1 Ni; H to 1 Ni"}, "along_the_path": {"before": {"eV_against_the_top_on_the_structures_mesh": -0.1, "parting_Al1–H4_Å": 1.85, "forming_H4–Ni6_Å": 3.14, "bonded": "Al to 2 Al and 2 Ni; H to 1 Ni (×2); H to 1 Al; Ni to 2 Al and 2 Ni; Cl to 1 Ni"}, "top": {"eV_against_the_top_on_the_structures_mesh": 0.0, "parting_Al1–H4_Å": 2.4, "forming_H4–Ni6_Å": 2.45, "bonded": "Al to 2 Al and 2 Ni; H to 1 Ni (×2); H to 1 Al; Ni to 2 Al and 2 Ni; Cl to 1 Ni"}, "after": {"eV_against_the_top_on_the_structures_mesh": -0.56, "parting_Al1–H4_Å": 4.23, "forming_H4–Ni6_Å": 1.58, "bonded": "Al to 2 Al and 2 Ni; H to 1 Ni (×2); H to 1 Al; Ni to 2 Al and 2 Ni; Cl to 1 Ni"}}, "at_the_top": {"bonds_to_the_slab_Å": {"Al1–Ni(s)": [2.4, 2.43], "Al1–Al(s)": [2.65, 2.96], "H3–Ni(s)": [1.56], "H4–Ni(s)": [1.57], "H5–Al(s)": [1.78], "Ni6–Al(s)": [2.27, 2.27], "Ni6–Ni(s)": [2.48, 2.73], "Cl7–Ni(s)": [2.43]}, "own_bonds_Å": {"Al1–Cl2": 2.11, "Al1–H3": 1.85, "Al1–H5": 1.73, "Ni6–Cl7": 2.14}, "bader_charge_e": -1.31, "bader_charges_e": {"Al1": 2.07, "Cl2": -0.79, "H3": -0.45, "H4": -0.29, "H5": -0.81, "Ni6": -0.53, "Cl7": -0.49}, "work_function_eV": {"clean": 4.89, "with_it": 5.38}, "d_band_centre_of_the_bonded_atoms_when_clean_eV": -1.53, "largest_move_of_a_slab_atom_Å": 0.21, "wavenumbers_cm-1": "443i 50 54 61 70 126 158 169 194 198 217 325 337 388 543 610 898 1180 1302 1453 1607", "structure_Å": "Al1 0.00 0.00 1.83; Cl2 0.78 -0.17 3.78; H3 -0.93 -1.57 1.51; H4 1.14 1.98 1.08; H5 -1.42 0.99 1.83; Ni6 1.08 4.38 1.56; Cl7 -0.56 5.44 2.44; Al(s) -1.69 1.05 0.07; Al(s) 1.84 -1.36 -0.05; Ni(s) 0.99 0.97 -0.12; Ni(s) -0.69 -1.41 -0.02; Al(s) 1.81 5.78 -0.07; Al(s) 0.00 3.30 -0.13; Ni(s) -0.76 5.70 0.03; Ni(s) 2.58 3.34 -0.12"}}, "run_times": ["a search for a fragment's poses with the learned potential PET-MAD (69 atoms): 110 s on 16 vCPUs (AMD EPYC).", "a search for a step's saddles with the learned potential PET-MAD (71 atoms): 1,067 s on 16 vCPUs (AMD EPYC).", "rev-vdW-DF2 search for a saddle and its ends in our DFT code, with the learned potential PET-MAD choosing the steps, 2 runs (71 atoms): 249 to 580 s each on 16 vCPUs (AMD EPYC).", "rev-vdW-DF2 relaxation of a slab in our DFT code (64 atoms): 23 s on 16 vCPUs (AMD EPYC).", "rev-vdW-DF2 single point on a slab in our DFT code, with a search for lower electronic states, 3 runs (64 to 71 atoms): 11 to 231 s each on 16 vCPUs (AMD EPYC).", "r²SCAN+rVV10 single point on a slab in our DFT code, with a search for lower electronic states, 2 runs (64 to 71 atoms): 71 to 135 s each on 16 vCPUs (AMD EPYC).", "optB88-vdW single point on a slab in our DFT code, with a search for lower electronic states, 2 runs (64 to 71 atoms): 18 to 51 s each on 16 vCPUs (AMD EPYC).", "RPBE single point on a slab in our DFT code, with a search for lower electronic states, 2 runs (64 to 71 atoms): 17 to 50 s each on 16 vCPUs (AMD EPYC).", "searches for saddles and their ends with a learned potential, and not DFT (71 atoms): 16 s on one shared H100.", "rev-vdW-DF2 force constants of an adsorbate by finite differences in our DFT code, 2 runs (71 atoms): 227 to 340 s each on 16 vCPUs (AMD EPYC)."]}